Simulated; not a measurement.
{"material": "amorphous Ge₃₈Sb₆Te₂₉Se₂₇", "nominal_atomic_percent": {"Ge": 38.0, "Sb": 6.0, "Se": 27.0, "Te": 29.0}, "how_its_cells_were_made": "A learned potential (a NEP) cooled 6 melts of about 100 atoms (starting temperature 1200 K) at 0.7 K/ps, under 0.3 GPa, and another, PET-MAD, annealed them. VASP, in r²SCAN+rVV10 without spin, then relaxed each glass's atoms and volume at 0 K. The melts were cooled under a load, which was chosen to bring six trial glasses near their measured densities. So fast a quench leaves more disorder than a real glass has, and the composition may really crystallise or unmix.", "cell": "Number 3 of 6. One cell's values scatter about the glass's.", "atoms_in_the_cell": {"Ge": 38, "Sb": 6, "Se": 27, "Te": 29}, "structure": {"method": "A learned potential's quench, last relaxed in r²SCAN+rVV10 by our DFT code.", "cubic_cell_side_angstrom": 14.527, "positions_angstrom": {"Ge": [[2.5, 12.9, 10.98], [2.14, 5.96, 6.91], [7.85, 7.02, 3.83], [3.1, 6.34, 0.56], [6.14, 7.21, 9.82], [5.58, 10.74, 10.65], [1.58, 8.99, 5.91], [7.48, 14.17, 10.13], [0.92, 1.41, 10.81], [8.25, 4.35, 13.8], [12.87, 14.17, 2.59], [3.7, 8.2, 4.67], [1.29, 12.69, 4.92], [7.03, 1.81, 9.04], [1.34, 1.81, 5.93], [11.74, 5.83, 3.98], [13.24, 2.31, 14.36], [12.4, 10.29, 13.4], [14.31, 9.27, 10.69], [0.93, 3.54, 9.47], [5.83, 13.5, 13.56], [14.48, 9.38, 4.05], [1.86, 4.09, 0.52], [11.11, 1.66, 1.03], [9.18, 12.59, 9.32], [11.69, 7.93, 5.52], [7.15, 6.59, 0.46], [7.0, 1.22, 1.53], [9.11, 6.48, 7.36], [7.02, 2.49, 12.58], [4.78, 9.64, 14.02], [9.34, 4.77, 10.4], [1.96, 6.06, 11.82], [3.64, 7.1, 10.22], [14.31, 5.53, 5.93], [9.57, 8.68, 2.84], [6.8, 10.73, 3.27], [12.52, 7.52, 0.72]], "Sb": [[2.14, 1.9, 2.11], [4.08, 11.43, 2.98], [10.2, 10.18, 10.26], [6.95, 0.01, 5.24], [12.9, 13.07, 10.7], [10.38, 12.89, 5.9]], "Se": [[7.56, 9.36, 1.39], [10.82, 5.96, 8.95], [7.33, 13.48, 1.02], [12.03, 9.94, 1.16], [6.8, 6.04, 7.85], [6.56, 9.41, 8.97], [12.36, 10.13, 4.79], [2.51, 0.46, 12.26], [9.71, 8.69, 6.74], [8.18, 0.36, 12.29], [6.35, 5.67, 2.56], [11.15, 13.91, 0.64], [3.76, 5.88, 5.12], [5.68, 2.93, 10.65], [5.05, 6.4, 13.67], [0.95, 3.24, 3.92], [8.95, 2.8, 1.22], [6.29, 2.01, 3.61], [1.48, 7.49, 13.66], [11.92, 1.85, 3.21], [9.05, 3.02, 8.75], [0.2, 0.62, 0.78], [10.44, 6.48, 1.87], [14.03, 4.51, 0.27], [1.77, 11.22, 6.74], [13.33, 7.38, 7.2], [2.54, 7.97, 8.23]], "Te": [[6.28, 8.87, 5.22], [3.43, 9.55, 11.48], [5.07, 13.05, 9.54], [14.23, 7.04, 2.88], [2.72, 3.7, 12.61], [0.23, 11.12, 12.75], [5.38, 1.55, 7.07], [13.9, 3.15, 7.39], [3.68, 12.17, 0.29], [8.0, 11.99, 7.06], [7.04, 10.89, 12.79], [0.68, 11.51, 2.67], [13.02, 1.66, 11.79], [14.26, 5.54, 10.62], [3.26, 4.24, 8.58], [5.17, 1.99, 14.42], [10.63, 4.3, 12.62], [10.62, 11.99, 12.42], [12.14, 8.12, 12.0], [11.08, 14.37, 8.91], [3.57, 13.9, 4.38], [0.85, 13.96, 9.04], [7.93, 6.66, 11.62], [13.98, 14.41, 5.5], [9.46, 1.06, 5.93], [3.25, 8.47, 2.08], [12.67, 10.76, 8.91], [8.99, 5.01, 5.23], [9.12, 12.12, 3.45]]}}, "density": {"method": "The volume that VASP's r²SCAN+rVV10 gave after the learned potential's quench.", "known_error": "It was about 4% under the measured density in 32 chalcogenide glasses and films.", "g_per_cm3": 5.05}, "thermal_conductivity": {"method": "Calculated by the harmonic theory of Allen and Feldman, in r²SCAN+rVV10 without spin, by our plane-wave PAW DFT code. That relaxed the cell's atoms again at its volume, to 0.003 eV/Å, and found its force constants by perturbation theory, at 300 eV and Γ. They were interpolated to 4×4×4 wavevectors, with the long-ranged forces of the Born charges. A mode's diffusivity sums its couplings to the others by the heat flux, and we gave that sum's delta function a Gaussian's standard deviation of 0.35 meV, which is four spacings of the lower half of the modes. The modes have Bose–Einstein statistics, and the structure is frozen at every temperature. Anharmonicity, the long free paths of sound waves, any electrons' heat and a film's interfaces are left out.", "known_error": "It usually reads low, and it failed its check on changes. For about 35 chalcogenide glasses and films at room temperature, it gave a median of about 0.75 of the measured value, and 0.6 to 1.15 for eight in ten. Most bulk selenides read about 0.7, as did Ge₂Sb₂Te₅, the best-measured film, while one laboratory's films and two Te-rich glasses mostly read high. It followed the changes among bulk Ge–Ga–Se glasses, but among like tellurides it did worse than assuming none. Other temperatures are unchecked, and many such glasses soften or crystallise below 600 K.", "at_300_k_w_per_m_k": 0.151, "along_x_y_and_z_at_300_k_w_per_m_k": [0.143, 0.138, 0.171], "by_temperature_w_per_m_k": {"100 K": 0.139, "150 K": 0.146, "200 K": 0.149, "250 K": 0.15, "300 K": 0.151, "400 K": 0.152, "500 K": 0.152, "600 K": 0.152}}, "dielectric_response": {"method": "Perturbation theory in r²SCAN+rVV10 by our DFT code, on one shifted k-point, with the ions' part from the harmonic modes at Γ. One soft mode can dominate that part in a cell.", "known_error": "These weren't checked against measurements, and defect levels in a quenched cell's gap can inflate them. In 99 chalcogenide cells the electronic constant was a median 6% above that of a method in VASP, and the static one 9%. In this cell, the program warned that the k-points may be too few for this response.", "electronic_dielectric_constant": 13.0, "static_dielectric_constant": 24.1, "mean_born_charges_e": {"Ge": 2.08, "Sb": 2.84, "Se": -1.8, "Te": -1.64}}, "run_times": ["r²SCAN+rVV10 relaxation, perturbation theory with a field and Allen–Feldman sums in our DFT code (100 atoms): 918 s on 16 vCPUs (AMD EPYC)."]}